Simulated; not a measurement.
{"formula": "Fe3Al2Si3O12", "space_group": "Ia-3d", "property": "the elastic constants, and the bulk, shear and Young's moduli", "method": {"name": "small strains, starting from the crystal as relaxed in r²SCAN", "program": "VASP 6.6.1", "run_in": "r²SCAN", "as_run": ["VASP strained the relaxed crystal, in r²SCAN."], "in_general": "The cell is strained slightly along each independent direction, its atoms are relaxed, and the elastic constants are read from the stresses, in the ground state's own method and magnetic order. The moduli are Hill's means for a dense polycrystal at 0 K. They say how a perfect crystal gives at first, and nothing of when it yields or breaks. Our DFT code, VASP or ABINIT gives the forces and stresses, and our own scripts fit the constants to them. Outside our DFT code they also relax the atoms, and they correct VASP's stress for its cutoff."}, "notes": ["VASP strained the relaxed crystal, in r²SCAN."], "values": {"bulk_modulus_in_GPa": null, "shear_modulus_in_GPa": null, "Young's_modulus_in_GPa": null}, "structure": {"cell": {"a": 11.516}, "sites": [["Fe", "24c", 0.125, 0, 0.25], ["Al", "16a", 0, 0, 0], ["Si", "24d", 0.375, 0, 0.25], ["O", "96h", 0.034, 0.049, 0.6527]], "relaxed_in": "r²SCAN", "starting_structure": "a measured one from the Crystallography Open Database"}, "notes_on_the_results": {"notes": ["Stiffness: no result. A strained cell's calculation didn't finish."]}, "run_times": {"this_calculation": ["The learned potential PET-OMat, finite-difference Hessian to precondition DFT's relaxation (80 atoms): 45 s on 4 vCPUs (AMD EPYC).", "VASP, r²SCAN relaxation in a fixed cell for the elastic constants, unfinished (80 atoms, 80 k-points, spin-polarised): 10 h on 32 vCPUs (AMD EPYC).", "Together these used 320 vCPU-hours."]}}